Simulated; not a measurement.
{"formula": "Si(CN2)2", "space_group": "Pn-3m", "property": "spin–orbit splittings at the band edges", "method": {"name": "r²SCAN with spin–orbit coupling", "program": "dft", "known_error": "In our tests on 11 semiconductors with no atom heavier than tellurium, r²SCAN's split-off energies were typically 5% under the measured ones (in Carrier and Wei, arXiv:cond-mat/0403409), while its gaps are usually too narrow, and its spin splittings have had only one test against measurement (Sakano et al., arXiv:1205.3005)."}, "notes": ["The bands, and so the gap, were made self-consistent with spin–orbit coupling, with no atom moved.", "The crystal has an inversion, which with time reversal keeps every level twofold, so no band's spins are split.", "Coordinates of k are in the reciprocal axes of the conventional cell.", "The remaining notes are on the crystal's structure and ground state.", "The gap in r²SCAN is typically 20 to 30% too narrow, by our tests."], "structure": {"origin_choice": 2, "cell": {"a": 6.641}, "sites": [["Si", "2a", 0.25, 0.25, 0.25], ["C", "4b", 0, 0, 0], ["N", "8e", 0.1043, 0.1043, 0.1043]], "relaxed_in": "r²SCAN", "starting_structure": "a calculated one from the Materials Project"}, "values": {"r²SCAN_gap_without_the_coupling_eV": 4.82, "r²SCAN_gap_with_the_coupling_eV": 4.82, "valence_top_at": "Γ", "conduction_bottom_at": "near k = (0.28, 0.28, 0.28)", "valence_split_off_energy_eV": 0.01, "valence_spin_splitting_meV": 0, "valence_spin_splitting_coefficient_α_eV_Å": 0, "conduction_spin_splitting_meV": 0, "conduction_spin_splitting_coefficient_α_eV_Å": 0}, "ground_state": {"method": "r²SCAN", "program": "dft", "energy_above_hull_meV_per_atom": 222, "magnetic_order": "none"}, "notes_on_the_results": {"notes": ["Without the coupling, the valence edge at Γ is a threefold level. With it, the edge there is fourfold, counting spins, and a twofold level lies 9.8 meV lower, which is the split-off energy.", "Without the coupling, the conduction edge isn't a threefold level that lies clear of the other bands, so it gets no split-off energy."]}, "run_times": {"this_property": ["r²SCAN+SOC single point with band energies (14 atoms, 32 k-points, with a search for the band edges): 62 s on 16 vCPUs (Intel Xeon)."]}}